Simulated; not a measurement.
{"material": "amorphous SiO₂/largely crystalline HfO₂ with an oxide layer of 50% Al and 50% In", "family": "dipole layers between amorphous silica and largely crystalline hafnia", "design": {"dopant": "Al", "codopant": "In", "share": 50}, "added_cations_1e14_per_cm2": {"Al": 3.63, "In": 3.63}, "method": "Learned potentials made this structure. NEP89 quenched the two films, and PET-MAD relaxed them, and then, with every mass set to 25 u, melted the middle of the stack at 5000 K, held it at 3200 K for 4.5 ps, cooled it to 1400 K in 9 ps and then to 100 K, and relaxed it. r²SCAN at 500 eV (PAW, Γ point, dipole correction) then relaxed it for up to 12 steps, towards 0.12 eV/Å. Atoms tagged 0 stayed where the potentials put them, and those tagged 2 moved as one body. The undoped stacks' and crystalline oxides' values were calculated beforehand in the DFT code, with the same PAW files. A threshold shift is the vacuum step of a blank, which is the same stack with a layer of HfO₂, less this stack's.", "check_against_measurements": "This method missed its check: for six elements, differences between mean shifts were 0.32 V off, where 0.25 was allowed and predicting no change gives 0.44. That supports a large change's direction, and not its size. The other quantities are unchecked. Measured with Al alone, in other stacks: +40 mV for each 10¹⁴/cm² (Suarez-Segovia et al., IEEE Electron Device Letters), and +0.12 V for 0.56 nm of its oxide (Zheng et al., IEEE Transactions on Electron Devices, 2022). No measured shift was compared for In.", "limits": "There is no silicon channel, gate metal or fixed charge, and the layer was put at the interface by hand. The potentials have no explicit long-range electrostatics. PET-MAD's energies favour large dipoles more than r²SCAN's do, so it probably exaggerates differences between layers. The slab's free faces can set its gap. The melt's height is fixed by an assumed volume for each oxide, which the added thickness mostly repeats.", "note": "This is one small glass. Its step scatters from glass to glass by 0.6 to 1.2 V, depending on the layer, so only the mean of many is a prediction. A state's shares are as the DFT code divides it among the atoms, and another division would give other shares.", "zero_of_the_shifts": "The blank only adds HfO₂ to HfO₂, which should shift nothing, yet its vacuum step lies 0.26 ± 0.05 V from that of the stack with no layer, for an unknown cause. So the zero of these shifts is unsure by about that much, and those from the blank were mostly more negative than the measured ones.", "threshold_shift_of_all_cells_V": {"mean": 0.037, "standard_error": 0.075, "cells": 128, "mean_from_the_stack_with_no_layer": 0.302}, "r2SCAN": {"vacuum_step_hafnia_less_silica_eV": -1.498, "slab_gap_eV": 3.274, "highest_filled_state_shares": {"O": 0.95, "Si": 0.0, "Hf": 0.05, "Al": 0.0, "In": 0.0}, "lowest_empty_state_shares": {"O": 0.58, "Si": 0.03, "Hf": 0.05, "Al": 0.02, "In": 0.31}, "threshold_shift_V": -0.147, "largest_force_left_eV_per_angstrom": 0.926, "dopants": {"Al": {"effective_coordination_number": 4.13, "oxygen_bond_angstrom": 1.792, "share_of_its_oxygens_on_Si": 0.59, "share_of_its_oxygens_on_Hf": 0.41}, "In": {"effective_coordination_number": 4.31, "oxygen_bond_angstrom": 2.097, "share_of_its_oxygens_on_Si": 0.44, "share_of_its_oxygens_on_Hf": 0.5}}, "Si_O_Si_bridges": 41, "oxygens_on_one_Si": 14, "O_O_bonds": 0}, "structure_from_the_learned_potentials": {"cell_angstrom": [10.5, 10.5, 28.0], "elements": "O Si Si O O Si Si O O Si O O Si O O O O O Si O O O O O O O O O Si O O Si O O O Si Si O O O Si O O O Si O O Si O O Si Si Si O Si O O O O Si O O Si Si Si O Si Si O O O O O O Hf O Hf Hf O O O O Hf Hf O Hf O O O O O O Hf Hf O O Hf Hf O O Hf O O Hf Hf O O O O Hf Hf O O Hf O O Hf O O O O O Hf O O Hf O Hf O Hf O O O O Hf O O O Hf O O O O Hf O Al O In O O O Al O O In O O In In O Al O O Al", "tags": "01110100000101101000111101010101000000001111011110100011100101011101100111221122212122111222121122112212222111121121112212121211122222121122112111111111111111111111", "positions_angstrom": [[0.079, 10.281, 7.361], [5.369, 9.772, 12.018], [7.81, 5.906, 11.69], [1.098, 3.622, 9.565], [1.404, 2.57, 7.157], [6.974, 3.42, 8.768], [5.028, 10.358, 6.725], [2.867, 2.865, 5.047], [10.083, 4.404, 7.381], [9.795, 4.608, 5.769], [2.537, 8.238, 8.129], [0.534, 1.44, 14.444], [1.362, 2.436, 5.536], [8.31, 1.566, 12.794], [6.189, 9.239, 10.737], [9.0, 10.304, 5.202], [8.913, 6.674, 10.751], [5.268, 10.115, 8.304], [1.043, 3.939, 7.957], [8.203, 4.44, 5.418], [0.151, 8.693, 9.751], [6.344, 6.061, 11.0], [3.318, 2.465, 10.464], [0.926, 2.443, 11.896], [4.459, 1.349, 6.422], [9.508, 9.502, 13.665], [0.972, 0.906, 5.145], [6.088, 7.598, 8.82], [0.024, 10.211, 5.724], [1.286, 4.004, 13.998], [4.045, 9.175, 6.192], [4.888, 2.246, 10.879], [6.815, 3.069, 7.201], [0.403, 8.743, 5.202], [2.076, 5.134, 7.562], [9.358, 0.05, 8.413], [3.682, 5.298, 7.784], [0.218, 3.483, 5.009], [10.279, 6.094, 5.319], [7.656, 1.917, 5.082], [5.842, 6.125, 9.452], [0.274, 7.684, 12.22], [8.347, 4.346, 11.913], [2.484, 4.536, 11.783], [0.621, 7.326, 5.942], [6.741, 5.03, 8.703], [5.346, 3.171, 12.15], [6.466, 9.162, 9.122], [8.066, 9.424, 8.875], [2.228, 7.192, 5.732], [10.45, 8.188, 13.702], [4.264, 2.882, 5.893], [7.805, 0.562, 5.947], [8.265, 0.832, 7.492], [2.002, 3.296, 10.875], [5.813, 2.59, 9.612], [8.378, 3.112, 9.422], [6.435, 10.212, 5.943], [4.238, 3.925, 7.15], [2.494, 4.98, 13.377], [4.31, 6.599, 7.03], [1.048, 6.543, 9.886], [3.308, 7.849, 6.741], [1.435, 2.424, 13.561], [1.122, 7.776, 8.77], [9.916, 0.766, 9.718], [7.058, 3.302, 5.63], [10.372, 7.364, 10.725], [4.278, 5.57, 9.292], [5.545, 3.432, 5.014], [0.199, 7.421, 7.527], [6.44, 9.804, 13.334], [7.738, 0.064, 15.454], [9.624, 3.823, 19.291], [4.213, 3.97, 21.465], [0.331, 3.972, 22.94], [5.946, 9.062, 18.993], [3.359, 7.661, 17.252], [5.628, 5.725, 20.983], [3.099, 5.72, 21.177], [2.773, 0.468, 22.988], [7.182, 4.71, 18.023], [6.877, 2.219, 22.566], [0.769, 6.015, 18.804], [8.35, 5.72, 21.178], [6.878, 9.218, 22.566], [1.893, 0.527, 19.097], [2.452, 9.591, 16.964], [2.301, 5.885, 17.236], [8.022, 7.468, 22.99], [5.582, 3.973, 22.938], [5.626, 2.222, 20.98], [3.213, 4.09, 17.721], [1.628, 9.217, 22.567], [4.654, 2.649, 17.177], [1.619, 4.13, 19.011], [1.628, 5.718, 22.568], [4.214, 7.47, 21.467], [2.228, 2.287, 17.351], [2.376, 6.544, 13.445], [1.627, 2.219, 22.566], [0.332, 0.472, 22.939], [9.841, 5.824, 17.371], [9.465, 3.97, 21.466], [9.464, 7.471, 21.466], [0.331, 7.474, 22.942], [0.377, 2.223, 20.982], [5.885, 2.801, 14.656], [9.748, 0.553, 19.243], [5.841, 9.199, 15.415], [5.729, 5.76, 18.921], [3.1, 9.219, 21.178], [1.836, 7.776, 18.732], [8.967, 3.975, 17.448], [8.023, 0.468, 22.988], [4.332, 4.255, 19.357], [8.596, 0.674, 17.199], [7.534, 2.409, 17.075], [2.772, 7.466, 22.99], [3.099, 2.221, 21.177], [4.865, 5.351, 17.049], [8.349, 9.22, 21.178], [3.666, 0.804, 17.528], [2.774, 3.969, 22.991], [9.859, 7.657, 19.258], [9.463, 0.47, 21.465], [7.434, 7.59, 15.843], [6.115, 3.73, 16.439], [4.647, 0.191, 19.134], [4.213, 0.47, 21.465], [5.581, 0.474, 22.938], [0.379, 5.724, 20.983], [8.35, 2.221, 21.176], [5.581, 7.473, 22.941], [0.692, 9.465, 18.871], [0.378, 9.223, 20.982], [4.059, 8.04, 15.189], [7.04, 7.304, 19.057], [6.878, 5.718, 22.567], [5.628, 9.223, 20.983], [4.396, 7.399, 19.222], [10.059, 2.229, 17.191], [8.024, 3.968, 22.99], [0.726, 2.22, 18.891], [7.922, 4.646, 15.322], [4.427, 2.97, 13.652], [10.173, 9.696, 17.004], [1.037, 10.326, 15.522], [5.234, 8.5, 17.236], [4.108, 8.934, 12.574], [3.836, 4.514, 14.159], [8.107, 0.03, 13.705], [7.573, 9.744, 18.105], [9.894, 7.036, 14.665], [8.536, 7.663, 17.617], [7.605, 6.484, 13.174], [1.451, 8.797, 14.205], [9.283, 2.217, 10.963], [7.408, 3.378, 13.415], [4.808, 0.234, 15.97], [8.254, 6.395, 14.774], [4.958, 0.763, 11.537], [2.991, 1.974, 13.566], [3.087, 8.076, 13.714]]}, "structure_after_r2SCAN": {"cell_angstrom": [10.5, 10.5, 28.0], "elements": "O Si Si O O Si Si O O Si O O Si O O O O O Si O O O O O O O O O Si O O Si O O O Si Si O O O Si O O O Si O O Si O O Si Si Si O Si O O O O Si O O Si Si Si O Si Si O O O O O O Hf O Hf Hf O O O O Hf Hf O Hf O O O O O O Hf Hf O O Hf Hf O O Hf O O Hf Hf O O O O Hf Hf O O Hf O O Hf O O O O O Hf O O Hf O Hf O Hf O O O O Hf O O O Hf O O O O Hf O Al O In O O O Al O O In O O In In O Al O O Al", "tags": "01110100000101101000111101010101000000001111011110100011100101011101100111221122212122111222121122112212222111121121112212121211122222121122112111111111111111111111", "positions_angstrom": [[0.079, 10.281, 7.361], [5.399, 10.121, 11.812], [7.664, 6.595, 11.771], [0.936, 3.816, 9.59], [1.404, 2.57, 7.157], [6.851, 3.625, 8.731], [5.028, 10.358, 6.725], [2.867, 2.865, 5.047], [10.083, 4.404, 7.381], [9.795, 4.608, 5.769], [2.537, 8.238, 8.129], [-0.003, 2.399, 14.521], [1.362, 2.436, 5.536], [8.222, 2.107, 12.332], [6.371, 9.463, 10.717], [9.0, 10.304, 5.202], [8.743, 7.249, 10.712], [5.268, 10.115, 8.304], [1.043, 3.939, 7.957], [8.203, 4.44, 5.418], [0.097, 8.993, 9.521], [6.255, 6.179, 10.982], [3.095, 2.802, 10.452], [0.751, 3.035, 11.953], [4.459, 1.349, 6.422], [9.606, 10.393, 13.448], [0.972, 0.906, 5.145], [5.998, 7.718, 8.86], [0.024, 10.211, 5.724], [1.106, 4.821, 13.891], [4.045, 9.175, 6.192], [4.64, 2.458, 10.807], [6.815, 3.069, 7.201], [0.403, 8.743, 5.202], [2.076, 5.134, 7.562], [9.358, 0.05, 8.413], [3.682, 5.298, 7.784], [0.218, 3.483, 5.009], [10.279, 6.094, 5.319], [7.656, 1.917, 5.082], [5.749, 6.239, 9.435], [0.198, 8.375, 12.072], [8.298, 5.196, 12.276], [2.466, 4.999, 11.741], [0.621, 7.326, 5.942], [6.604, 5.219, 8.535], [4.993, 3.133, 12.262], [6.496, 9.244, 9.102], [8.098, 9.414, 8.816], [2.228, 7.192, 5.732], [10.428, 8.994, 13.512], [4.264, 2.882, 5.893], [7.805, 0.562, 5.947], [8.265, 0.832, 7.492], [1.89, 3.744, 10.928], [5.638, 2.964, 9.65], [8.183, 3.478, 9.58], [6.435, 10.212, 5.943], [4.238, 3.925, 7.15], [2.489, 5.542, 13.322], [4.31, 6.599, 7.03], [0.906, 6.852, 10.01], [3.308, 7.849, 6.741], [1.079, 3.216, 13.646], [1.086, 7.903, 8.745], [9.888, 0.926, 9.633], [7.058, 3.302, 5.63], [10.233, 7.832, 10.666], [4.201, 5.625, 9.31], [5.545, 3.432, 5.014], [0.199, 7.421, 7.527], [6.392, 10.609, 13.094], [7.67, 1.326, 15.098], [9.745, 5.465, 19.035], [4.256, 5.508, 21.162], [0.374, 5.511, 22.636], [5.996, 10.635, 18.7], [3.338, 9.076, 17.143], [5.672, 7.263, 20.679], [3.142, 7.258, 20.874], [2.816, 2.007, 22.684], [7.093, 5.824, 18.042], [6.92, 3.757, 22.262], [0.734, 7.387, 18.549], [8.394, 7.259, 20.874], [6.921, 10.757, 22.262], [1.924, 1.956, 18.722], [2.399, 10.942, 16.675], [2.311, 7.32, 16.968], [8.066, 9.007, 22.686], [5.625, 5.511, 22.634], [5.669, 3.761, 20.676], [3.268, 5.516, 17.41], [1.671, 10.756, 22.264], [4.664, 3.983, 16.907], [1.701, 5.565, 18.728], [1.671, 7.257, 22.264], [4.258, 9.008, 21.163], [2.251, 3.726, 17.058], [2.522, 7.119, 13.401], [1.671, 3.757, 22.262], [0.375, 2.011, 22.635], [9.804, 7.314, 17.14], [9.508, 5.508, 21.162], [9.507, 9.01, 21.162], [0.374, 9.013, 22.638], [0.42, 3.762, 20.678], [6.009, 3.932, 14.458], [9.811, 2.031, 18.885], [5.702, 10.556, 15.13], [5.794, 7.172, 18.601], [3.143, 10.757, 20.874], [1.815, 9.188, 18.529], [8.88, 5.463, 17.226], [8.066, 2.007, 22.685], [4.332, 5.759, 19.062], [8.681, 2.133, 16.761], [7.568, 3.761, 16.726], [2.816, 9.005, 22.686], [3.142, 3.76, 20.873], [4.935, 6.758, 16.75], [8.393, 10.759, 20.874], [3.614, 2.192, 17.251], [2.817, 5.507, 22.688], [9.834, 9.151, 19.005], [9.506, 2.009, 21.161], [7.281, 9.089, 15.5], [6.149, 5.057, 16.093], [4.627, 1.744, 18.892], [4.256, 2.009, 21.161], [5.624, 2.012, 22.635], [0.422, 7.263, 20.68], [8.393, 3.759, 20.872], [5.624, 9.011, 22.637], [0.67, 10.889, 18.59], [0.421, 10.761, 20.678], [4.04, 9.236, 15.066], [7.004, 8.824, 18.476], [6.921, 7.257, 22.264], [5.671, 10.761, 20.679], [4.45, 8.918, 18.914], [10.054, 3.787, 16.952], [8.067, 5.507, 22.686], [0.765, 3.696, 18.574], [7.745, 6.212, 15.517], [4.263, 3.213, 14.009], [10.09, 10.85, 16.716], [1.011, 11.192, 15.132], [5.02, 10.414, 16.988], [4.19, 9.253, 12.376], [3.699, 4.899, 14.18], [8.11, 0.792, 13.473], [7.563, 11.399, 17.82], [9.687, 8.01, 14.503], [8.628, 9.19, 17.203], [7.327, 7.608, 12.975], [1.458, 9.492, 14.004], [9.481, 2.498, 10.73], [7.0, 3.734, 12.707], [4.619, 1.792, 15.236], [7.955, 7.668, 14.585], [4.732, 0.891, 11.059], [2.547, 2.535, 13.792], [3.118, 8.709, 13.636]]}, "run_times": ["melt and quench of 2 cells with the learned potential PET-MAD, 64 runs (164 atoms): 1,983 to 5,738 s each on 4 vCPUs (AMD EPYC, Intel Xeon).", "r²SCAN relaxation, 128 runs (164 atoms): 97 to 1,461 s each on 16 vCPUs (AMD EPYC, Intel Xeon).", "HSE06 single point, 4 runs (164 atoms): 412 to 609 s each on 16 vCPUs (AMD EPYC)."]}